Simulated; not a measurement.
{"formula": "LuTaO4", "space_group": "P2/c", "property": "barrier to an ion's migration", "of": {"ion": "O", "charge": -2, "mechanism": "vacancy", "path": "the easiest"}, "method": {"name": "r²SCAN in a supercell, on paths from nudged elastic bands in the learned potential PET-MAD", "program": "The DFT code, with UPET 0.3.1 and ASE 3.30 for the paths", "known_error": "For doubly charged ions in crystals without moments we have compared only four barriers with measurements, which plain r²SCAN missed by 0.1 to 0.3 eV, three of them too low."}, "notes": ["The barrier is the least energy, above the lowest form of one isolated vacancy, at which the hops that were found join into an endless path. The energy to make the vacancy, its binding to other defects, and zero-point motion are left out.", "The supercell has 48 atoms and repeats every 8.8 Å, with the crystal's lattice held. The vacancy is made by removing O²⁻, against a uniform background charge, so no polaron goes with it.", "The potential's own values come from structures that the learned potential PET-MAD relaxed and DFT didn't. The potential was trained on r²SCAN, and has no notion of charge.", "Within one search, any second potential only recalculates the energies, with no atom moved, and its figures aren't given here.", "An element's sites are numbered in the order in which the structure lists them.", "Fixed settings of the search for hops, unless a run says otherwise: BFGS relaxes the defect's forms to 0.015 eV/Å or for 150 steps, whichever comes first. A band starts with 5 to 9 images between its ends, and has springs of 1 eV/Å² and the improved tangent. FIRE moves it to 0.3 eV/Å or for 25 steps, and then, with its top image climbing and looser limits for the others, to 0.04 eV/Å or for 80 steps. A band that passes a resting place is split there. A top image that hasn't settled is then moved on its own, by BFGS. A hop is given up if its ends relax to other places, if over 0.12 eV/Å is left on its top image, or if an atom jumps over 2.2 Å between images. In a larger cell BFGS relaxes each form and saddle to 0.01 eV/Å or for 110 steps, with a saddle kept from moving along its band. Any band still running 120 minutes into the search is stopped, and so is any relaxation at 180 minutes.", "Fixed settings of DFT's correction of a hop: it takes up to 10 quasi-Newton steps, which start from the potential's force constants and move no atom over 0.2 Å. They end once the next is predicted to change the energy by under 0.02 eV, or 0.06 after the last that is allowed, and that change is added. A saddle whose first forces reach 0.15 eV/Å (rms) is also tested by a step off it, if any step is left.", "The values leave out spin–orbit coupling.", "The remaining notes are on the crystal's structure and ground state.", "In a wide-gap oxide of Ti, V, Nb, Ta, Mo or W, the gap in r²SCAN is typically 0 to 15% below the measured edge of absorption, by our tests.", "With spin–orbit coupling a gap in r²SCAN is usually too narrow, so it needn't be nearer the real one than the gap without."], "caution": "Some of these results are doubtful; see the notes after them.", "structure": {"cell": {"a": 5.054, "b": 5.426, "c": 5.232, "beta": 96.04}, "sites": [["Lu", "2e", 0, 0.231, 0.25], ["Ta", "2f", 0.5, 0.6968, 0.25], ["O", "4g", 0.2476, 0.0832, 0.595], ["O", "4g", 0.2669, 0.4328, -0.001]], "relaxed_in": "r²SCAN", "starting_structure": "a calculated one from the Materials Project"}, "values": {"barrier_eV": 1.08, "path_crosses_the_crystal": "along c", "hops_calculated_in_DFT": [{"between": "O1 and O1", "length_Å": 2.97, "saddle_above_the_lowest_form_eV": 0.81}, {"between": "O1 and O1", "length_Å": 2.77, "direction": "in the bc plane", "saddle_above_the_lowest_form_eV": 1.08}, {"between": "O2 and O1", "length_Å": 2.68, "saddle_above_the_lowest_form_eV": 1.1}, {"between": "O1 and O1", "length_Å": 2.88, "direction": "in the ac plane", "saddle_above_the_lowest_form_eV": 1.13}, {"between": "O2 and O1", "length_Å": 2.83, "saddle_above_the_lowest_form_eV": 1.18}, {"between": "O2 and O2", "length_Å": 2.72, "direction": "in the bc plane", "saddle_above_the_lowest_form_eV": 1.46}, {"between": "O2 and O1", "length_Å": 3.18, "saddle_above_the_lowest_form_eV": 2.14}], "energy_above_the_lowest_form_eV": {"O2": 0.0, "O1": 0.21}, "neighbours_of_the_moving_ion": {"at_the_limiting_saddle": "1 Ta at 1.96 Å and 1 Lu at 2.16 Å", "nearest_other_atom_there": "O at 2.57 Å", "nearest_Ta_there_had_they_not_moved": "2.01 Å", "nearest_Ta_when_it_is_on_its_lattice_site": "1 at 1.87 Å"}, "by_the_learned_potential_alone": {"barrier_without_size_correction_eV": null, "energies_along_the_limiting_hop_without_size_correction_eV": [0.42, 0.76, 1.17, 1.35, 0.94, 0.66, 0.45], "limiting_hop_bows_by_Å": 0.3}}, "ground_state": {"method": "r²SCAN", "program": "dft", "energy_above_hull_meV_per_atom": 0, "magnetic_order": "none"}, "notes_on_the_results": {"notes": ["As the potential relaxes it in this supercell, without DFT, the vacancy is lowest at O2. It is 0.42 eV higher at O1. As DFT relaxed O2, an atom moved 0.8 Å, so its energy may be another form's.", "The barrier isn't corrected for the strain between the defect and its periodic copies, which is often worth 0.1 eV. The potential's correction, from a cell of 288 atoms (15.3 Å), wasn't applied, since the potential is too far from r²SCAN here.", "On the potential's vacancy and saddle, r²SCAN found forces of 1.04 eV/Å (rms). Relaxing them in r²SCAN moved atoms by up to 0.79 Å. That took 6 steps for the vacancy and 2 steps for the saddle.", "No barrier is given for all three directions, since DFT moves the atoms at the two ends of one hop by over a third of its length in all, so one end may have slid into the other.", "The potential's own barrier has no value, since the top of a hop that may decide the barrier changes from 1.40 to 0.96 eV between supercells of 48 and 288 atoms. Taken as they stand, its energies give 1.35 eV in this supercell.", "The search follows a limited number of forms and hops, and can miss a lower path. Of 18 candidate hops, 16 were followed to a saddle."]}, "run_times": {"this_property": ["The learned potential PET-MAD, relaxations and nudged elastic bands for a vacancy's hops (47 atoms, at least 16 paths, minima and saddles relaxed again with 287 atoms): 14 min on 16 vCPUs (AMD EPYC).", "The learned potential PET-MAD, finite-difference Hessian to precondition DFT's steps, 9 runs (47 atoms): 27 to 35 s each on 4 vCPUs (AMD EPYC), summing to 4.8 min.", "r²SCAN single point, 52 runs (47 atoms, 1 k-point, charged cell): 6 to 13 s each on 4 vCPUs (AMD EPYC), summing to 9.2 min.", "Together these used 4.7 vCPU-hours."]}}